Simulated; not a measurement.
{"formula": "SrRuO3", "space_group": "Cmmm", "property": "magnetocrystalline anisotropy and orbital moments", "method": {"name": "r²SCAN with spin–orbit coupling, by second variation with a local stand-in for r²SCAN's exchange–correlation kernel in the spins' response", "program": "dft", "known_error": "On 20 ferromagnetic metals in our tests, given their measured structures and orders, it had the measured easy direction for 15 and the anisotropy constant within a factor of two for 10, but another order can reverse its sign."}, "notes": ["These values belong to the calculated collinear order, which may well not be the real one, and another order would have others.", "The finest k-mesh has 1,728 points, with 136 empty bands and a smearing of 0.1 eV.", "An element's sites are numbered as they come in the structure.", "The remaining notes are on the crystal's structure and ground state.", "Without a U, r²SCAN can turn an insulating oxide or halide with moments into a metal.", "r²SCAN can give a metal moments that are too large, or that the real one lacks, and can choose the wrong order."], "caution": "The crystal's structure or ground state is in some doubt; see the notes after the results.", "values": {"anisotropy_constant_MJ_per_m3": null}, "structure": {"cell": {"a": 5.561, "b": 11.157, "c": 3.88}, "sites": [["Sr", "4i", 0, 0.1479, 0], ["Ru", "4j", 0, 0.3881, 0.5], ["O", "4f", 0.25, 0.25, 0.5], ["O", "4h", 0.2266, 0, 0.5], ["O", "4i", 0, 0.3728, 0]], "relaxed_in": "r²SCAN", "starting_structure": "a calculated one from the Alexandria database"}, "ground_state": {"method": "r²SCAN", "program": "dft", "energy_above_hull_meV_per_atom": 96, "magnetic_order": "antiferromagnetic"}, "notes_on_the_results": {"notes": ["None of the figures below is given as a value, since it is an oxide or a halide that comes out as a metal, which is often false and then spoils the anisotropy.", "Spin–orbit coupling is added to the collinear state by second variation. In r²SCAN the spin moments within atomic spheres are Ru ±0.57, O1 ±0.03, O3 ±0.20 μB.", "The easiest direction comes out as a. Spins along b cost 0.281 meV per magnetic atom more, and along c, the hardest, 0.856. The barrier between the first two is K = 0.75 MJ/m³, to within about 0.21 from the k-points and their smearing.", "Orbital moments within atomic spheres, in second variation, with the spins along a and then along b, and positive where parallel to the atom's spin: Ru 0.009 and 0.000; O3 0.004 and 0.006 μB.", "In the calculated order, spins are opposed in all of the Ru–Ru pairs at 2.50 Å. The real crystal's pattern can be another.", "The remaining notes are on the crystal's structure and ground state.", "The crystal lies 96 meV per atom above another structure of this formula, one from the Materials Project in space group Pnma.", "The ground state leaves out spin–orbit coupling, which is strong on Ru, and can change or remove the moments, and with them the order and any gap."]}, "run_times": {"this_property": ["r²SCAN single point with force-theorem magnetic anisotropy, 2 runs (20 atoms, 216 k-points, spin-polarised): 74 s and 5.5 min (1,728-point k-mesh for the non-self-consistent bands) on 16 vCPUs (AMD EPYC).", "pymatgen, Ewald sums of magnetic dipoles: 1 s on 4 vCPUs (AMD EPYC).", "Together these used 1.8 vCPU-hours."]}}